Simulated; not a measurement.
{"formula": "Ba4InGa", "space_group": "P4/mmm", "property": "magnetic ground state among collinear orders", "method": {"name": "r²SCAN+rVV10", "program": "dft", "known_error": "On metals with no moment on V to Ni or in an f shell in our tests, it told rightly whether a magnet has a net moment or is an antiferromagnet in 4 of 7, gave moments to 7 of 18 that have no magnetic order, and made weak magnets' moments several times too large. Its competing phases and elements may have used any of our builds. Put on one zero, their energies agreed within 0.13 meV per atom in nine of ten, but about one magnetic run in fifty ended in another state."}, "notes": ["The moments are spins alone, and a site's is that within a sphere whose radius is about 0.4 of its atom's shortest bond."], "caution": "Some of these results are doubtful; see the notes after them.", "structure": {"cell": {"a": 4.198, "c": 15.289}, "sites": [["Ba", "2g", 0, 0, 0.3808], ["Ba", "2h", 0.5, 0.5, 0.1329], ["In", "1a", 0, 0, 0], ["Ga", "1d", 0.5, 0.5, 0.5]], "relaxed_in": "r²SCAN+rVV10", "starting_structure": "a calculated one from the Alexandria database"}, "values": {"magnetic_order": "antiferromagnetic", "kind_of_order_is_decided_in_this_method": true, "net_moment_μB_per_formula_unit": 0.0, "list_of_orders": [{"order": "the ground state's order (spins opposed in all of the In–In pairs at 4.20 Å and none at 15.24 Å)", "energy_meV_per_magnetic_atom": -8.8}, {"order": "spins opposed in all of the In–In pairs at 4.20 Å and all at 15.24 Å", "energy_meV_per_magnetic_atom": -6.3}, {"order": "parallel spins on In with Ga opposed", "energy_meV_per_magnetic_atom": 0}, {"order": "no moments", "energy_meV_per_magnetic_atom": 13.7}]}, "ground_state": {"method": "r²SCAN+rVV10", "program": "dft", "energy_above_hull_meV_per_atom": 45}, "notes_on_the_results": {"notes": ["By their coarse meshes of k-points, the list's energies can be several meV off.", "Spins are opposed in all of the In–In pairs at 4.20 Å and in none at 5.94 Å. The spins form alternating (110) layers, 3.0 Å apart. DFT often gives a metal weak moments that the real one lacks, so this one's may not be real.", "This is the lowest state found from eight collinear starts. The list's distances and energies, per In, are from rougher runs with fewer k-points, on the structure relaxed from parallel spins. With the two compared states relaxed and with the full k-points, this state lies 8.0 meV per In below the state with weak moments."]}}